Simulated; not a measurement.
{"formula": "SrAu3Ge", "space_group": "P4/nmm", "property": "surface energy and work function", "of": {"face": "(1 0 0)", "termination": "half a plane of SrAuGe, with 2 Au at 1.58 Å beneath it as cut"}, "method": {"name": "r²SCAN on a slab", "program": "dft", "known_error": "In our r²SCAN tests, work functions were 0.2 eV too low on average and up to 0.7 (37 faces of 16 crystals), and five elements' mean surface energies within 21% of measurement; compounds' are untested."}, "notes": ["The surface stress is rough: in our test on one face of a metal, it went from 0.8 to 1.9 N/m with the mesh and the thickness.", "The cut leaves half of one plane on each side, and a face that ends in a whole plane can have very different values.", "The cut breaks 17.1 Sr–Au (3.30 to 3.57 Å), 11.4 Au–Au (2.87 to 3.15 Å), 5.7 Au–Ge (2.57 Å) and 5.7 Sr–Ge (3.49 Å) bonds per nm², for the two new faces together.", "The slab is bare and stoichiometric. A learned potential (PET-OMat) chose its cut and starting positions, from which r²SCAN relaxed it. A reconstruction may have been missed, and no other thickness was tried.", "The values leave out spin–orbit coupling."], "structure": {"origin_choice": 2, "cell": {"a": 6.306, "c": 5.568}, "sites": [["Sr", "2a", 0.75, 0.25, 0], ["Au", "2c", 0.25, 0.25, 0.1756], ["Au", "4e", 0, 0, 0.5], ["Ge", "2c", 0.25, 0.25, 0.7309]], "relaxed_in": "r²SCAN", "starting_structure": "a measured one from the Crystallography Open Database", "slab": {"atoms": 40, "thickness_A": 12.6, "surface_cell": {"a": 6.31, "b": 11.14, "gamma": 90.0}}}, "values": {"surface_energy_J_per_m2": 0.71, "work_function_eV": 3.64, "tensile_surface_stress_averaged_over_directions_N_per_m": 0.5, "outer_atoms_move_out_from_slab_middle_A": {"Ge": 0.09, "Sr": -0.24, "Au": -0.23}}, "ground_state": {"method": "r²SCAN", "program": "dft", "energy_above_hull_meV_per_atom": 0, "magnetic_order": "none"}, "notes_on_the_results": {"notes": ["Another cut of this face gives 0.72 J/m², as the mean of its two sides.", "Another cut of this face gives 0.67 J/m²."]}, "run_times": {"this_property": ["The learned potential PET-OMat, first guess at the structure, which DFT may not use (10 atoms): 9 s on 4 vCPUs (AMD EPYC).", "The learned potential PET-OMat, screening and relaxations of candidate slabs, 3 runs (at most 112 atoms): from 56 s (1 face) to 6.6 min (12 faces) on 16 vCPUs (AMD EPYC), summing to 8.8 min.", "r²SCAN relaxation in a fixed cell, 5 runs (cell with vacuum): from 35 s (20 atoms, 42 k-points, 5 steps) to 2.0 min (60 atoms, 25 k-points, 5 steps) on 16 vCPUs (AMD EPYC), summing to 6.8 min.", "r²SCAN single point, 9 runs: from 15 s (10 atoms, 990 k-points) to 1.8 min (60 atoms, 49 k-points, cell with vacuum) on 16 vCPUs (AMD EPYC), summing to 7.0 min.", "Together these used 6.0 vCPU-hours.", "These runs were for 5 cuts of its faces together."]}}